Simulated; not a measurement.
{"formula": "ZnTa2O6", "space_group": "P4_2/mnm", "property": "relaxed structure and ground state", "method": {"name": "PBE0", "program": "dft", "in_general": "The crystal is relaxed with density functional theory in a plane-wave PAW code, using PBE0, a hybrid functional with a quarter of exact exchange, with spin. DFT starts from a learned potential's guess (PET-MAD or PET-OMat) where that lies near the starting structure, and from the starting structure too where the guess goes far. A few collinear magnetic orders are tried wherever a moment survives, and the relaxation keeps the starting symmetry unless such an order lowers it. All this is at 0 K, for perfectly ordered crystals, without zero-point energy, spin–orbit coupling, a Hubbard U or long-range dispersion forces. Here r²SCAN relaxes each crystal first and searches its magnetic orders. PBE0 then relaxes it again on a coarser k-mesh, and its energy is corrected to the usual mesh by the change that r²SCAN shows between the two. In HSE06, where we tested it, that leaves an error of about 2 meV per atom in an insulator, and up to 20 in a metal. Where both functionals give a crystal no moments and a gap of over 0.15 eV, and r²SCAN shows that the coarser mesh displaces its structure, that is corrected in the same way.", "caveats": ["This is the trirutile form. The usual form is orthorhombic, so a measurement may be of that."]}, "structure": {"cell": {"a": 4.742, "c": 9.192}, "sites": [["Zn", "2a", 0, 0, 0], ["Ta", "4e", 0, 0, 0.3319], ["O", "4f", 0.3126, 0.3126, 0], ["O", "8j", 0.2953, 0.2953, 0.322]], "relaxed_in": "PBE0", "starting_structure": "a calculated one from the Materials Cloud three-dimensional crystals database, as copied in the data set Massive Atomic Diversity", "before_relaxation": {"space_group": "P4_2/mnm", "cell": {"a": 4.741, "c": 9.156}, "sites": [["Zn", "2a", 0, 0, 0], ["Ta", "4e", 0, 0, 0.332], ["O", "4f", 0.3104, 0.3104, 0], ["O", "8j", 0.2954, 0.2954, 0.3232]]}}, "values": {"volume_Å3_per_atom": 11.48, "density_g_per_cm3": 8.41, "formation_energy_eV_per_atom": -2.658, "band_gap_eV": 5.28, "least_direct_gap_eV": 5.28, "magnetic_order": "none"}, "notes_on_the_results": {"notes": ["Relaxed ZnTa₂O₆: space group P4_2/mnm, 18 atoms in the primitive cell, 11.48 Å³ per atom, 8.41 g/cm³", "Neighbours: Zn has 6 O (2 at 2.10 and 4 at 2.14 Å) [ZnO₆ octahedron, angles 80 to 100°]. Ta has 6 O (2 at 1.97, 2 at 1.98 and 2 at 1.99 Å) [TaO₆ octahedron, angles 78 to 97°]. O1 has 2 Ta at 1.99 Å and 1 Zn at 2.10 Å. O2 has 2 Ta at 1.97 and 1.98 Å and 1 Zn at 2.14 Å. The shortest Zn–Ta distance is 3.05 Å and Ta–Ta 3.09 Å.", "Formation energy: −2.658 eV per atom, from hcp Zn (space group P6_3/mmc), bcc Ta (space group Im-3m) and O₂ molecules.", "Magnetism: no moments.", "r²SCAN had relaxed the crystal to 11.47 Å³ per atom.", "Band gap (PBE0): 5.28 eV, direct, at Γ. On this structure r²SCAN's gap is 3.46 eV, and direct."]}, "run_times": {"this_calculation": ["r²SCAN single point, 4 runs (18 atoms): from 8 s (18 k-points) to 16 s (192 k-points) on 4 vCPUs (Intel Xeon), summing to 53 s.", "r²SCAN relaxation (18 atoms, 75 k-points, 5 steps): 15 s on 4 vCPUs (Intel Xeon).", "PBE0 relaxation (18 atoms, 18 k-points, 5 steps): 21 s on 16 vCPUs (AMD EPYC).", "r²SCAN single point with band energies (18 atoms, 75 k-points, bands at 58 k-points): 6 s on 16 vCPUs (AMD EPYC).", "r²SCAN single point with band energies (18 atoms, 75 k-points, bands at 10 k-points): 10 s on 4 vCPUs (Intel Xeon).", "PBE0 single point with band energies (18 atoms, 32 k-points, bands at 1 k-point): 13 s on 16 vCPUs (AMD EPYC).", "Together these used 16 vCPU-minutes."]}}